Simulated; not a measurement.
{"formula": "KSO2Cl", "space_group": "P2_1", "property": "relaxed structure and formation energy", "method": {"name": "r²SCAN", "program": "dft", "known_error": "On oxides and halides in our tests, it missed measured formation enthalpies by 0.07 eV per atom and volumes by 1% on average. Its competing phases and elements may have used any of our builds. Put on one zero, their energies agreed within 0.13 meV per atom in nine of ten, but about one magnetic run in fifty ended in another state."}, "notes": ["A learned potential took the relaxation's first steps, and DFT finished it. No distortion of lower symmetry was looked for, except any that an order of spins or orbitals brings, so the crystal may be unstable against one.", "The hull is built from a list of measured and predicted phases of these elements, in the same method. Most of those were relaxed by a learned potential and then loosely by DFT, which in a few left the potential's cell as it was.", "A label such as O1 counts that element's sites, in the structure's order.", "Our list of phases has no other structure of this formula, so none was compared.", "The gap in r²SCAN is typically 20 to 30% too narrow, by our tests."], "values": {"formation_energy_eV_per_atom": -1.543, "energy_above_hull_meV_per_atom": 46, "cohesive_energy_eV_per_atom": 3.7, "band_gap_eV": 3.46, "gap_is_direct": false, "least_direct_gap_eV": 3.54, "density_g_per_cm3": 1.99, "volume_Å3_per_atom": 23.12, "magnetic_order": "none", "dimensions_of_bonding": 3, "is_polar": true, "nearest_neighbours_Å": {"S–O": 1.46, "S–Cl": 2.52, "K–O": 2.77}, "neighbours": {"K": "4 O at 2.77 to 3.12 Å and 3 Cl (1 at 3.12, 1 at 3.14 and 1 at 3.21 Å)", "S": "2 O at 1.46 Å (112° apart) and 1 Cl at 2.52 Å", "Cl": "1 S at 2.52 Å and 3 K (1 at 3.12, 1 at 3.14 and 1 at 3.21 Å)", "O1": "1 S at 1.46 Å and 2 K at 2.80 and 3.12 Å", "O2": "1 S at 1.46 Å and 2 K at 2.77 and 2.91 Å"}, "shortest_distances_of_other_pairs_Å": {"K–S": 3.57}, "lowest_mixture_of_other_formulas": [{"formula": "KSO3Cl", "space_group": "Pnma", "share_of_atoms": 0.8, "formation_energy_eV_per_atom": -1.613, "structure_is_by_analogy": true}, {"formula": "KCl", "space_group": "Fm-3m", "share_of_atoms": 0.133, "formation_energy_eV_per_atom": -2.238, "structure_is_from": "the Materials Project"}, {"formula": "S", "share_of_atoms": 0.067}], "energy_above_that_mixture_meV_per_atom": 46}, "structure": {"cell": {"a": 4.788, "b": 6.618, "c": 7.733, "beta": 109.35}, "sites": [["K", "2a", 0.1413, 0, 0.2827], ["S", "2a", 0.3941, 0.1099, 0.8863], ["Cl", "2a", 0.3263, 0.8109, 0.6744], ["O", "2a", 0.1171, 0.1028, 0.9264], ["O", "2a", 0.4002, 0.2751, 0.7621]], "relaxed_in": "r²SCAN", "before_relaxation": {"source": "a calculated one, made by putting other elements into a structure from the Materials Project or the Crystallography Open Database and relaxing it with the learned potential PET-OMat", "space_group": "P2_1", "cell": {"a": 4.94, "b": 6.701, "c": 7.892, "beta": 107.48}, "sites": [["K", "2a", 0.1485, 0, 0.2825], ["S", "2a", 0.3899, 0.1001, 0.8746], ["Cl", "2a", 0.3139, 0.8078, 0.6686], ["O", "2a", 0.1284, 0.0954, 0.9274], ["O", "2a", 0.393, 0.2671, 0.7536]]}}, "notes_on_the_results": {"notes": ["The formation energy is relative to bcc K, orthorhombic S₈, Cl₂ molecules and O₂ molecules.", "No moments survive from a start with parallel spins.", "The band gap is indirect, from a point near k = (0.5, 0.25, 0) to Γ. The least direct gap lies at a point near k = (0.38, 0.16, 0). Here k is in the reciprocal axes of the conventional cell."]}, "run_times": {"relaxation_and_ground_state": ["r²SCAN single point, 2 runs (10 atoms): 38 s (162 k-points) and 43 s (54 k-points, spin-polarised) on 4 vCPUs (Intel Xeon).", "r²SCAN relaxation (10 atoms, 54 k-points, 6 steps): 38 s on 4 vCPUs (Intel Xeon).", "r²SCAN single point with band energies (10 atoms, 40 k-points, bands at 104 k-points): 10 s on 16 vCPUs (Intel Xeon).", "r²SCAN single point with band energies, 2 runs (10 atoms, 40 k-points): 16 s (bands at 30 k-points) and 28 s (bands at 35 k-points) on 4 vCPUs (Intel Xeon).", "Together these used 14 vCPU-minutes."]}}